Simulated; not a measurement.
{"formula": "PtP2O6", "space_group": "Pmna", "property": "quasiparticle band gap", "method": {"name": "G₀W₀ from r²SCAN, without phonons or spin–orbit coupling, but for the values that name the coupling", "program": "dft", "known_error": "In our tests on nine compounds of Fe, Co, Ni, Ru or Pt without moments, whose gaps are under 3 eV, G₀W₀ from r²SCAN missed the measured gap by 0.25 eV on average, and was usually too wide."}, "notes": ["For the gap with spin–orbit coupling, each band edge is moved as the coupling moves it in r²SCAN.", "Excitons absorb light below this gap: by some tens of meV in a covalent semiconductor, by up to several tenths of an eV in an oxide, and by 1 to 4 eV where molecular ions or separate groups, such as NO₂⁻ or VO₄³⁻, hold them.", "The DFT code gives the quasiparticle levels, and our own scripts extrapolate them in plane waves and k-points and interpolate them onto a denser mesh of k-points.", "Coordinates of k are in the reciprocal axes of the conventional cell."], "structure": {"cell": {"a": 12.47, "b": 4.584, "c": 4.286}, "sites": [["Pt", "2a", 0, 0, 0], ["P", "4f", 0.1723, 0.5, 0], ["O", "4g", 0.25, 0.3531, 0.25], ["O", "8i", 0.114, 0.264, 0.8277]], "relaxed_in": "r²SCAN", "starting_structure": "a guess, made by putting other elements into another crystal's structure, and relaxing or resizing it with learned potentials"}, "values": {"band_gap_eV": 5.64, "gap_type": "indirect, but nearly direct", "valence_top_at": "zone-boundary point k = (0, 0, 0.5)", "conduction_bottom_at": "Γ", "least_direct_gap_eV": 5.71, "least_direct_gap_at": "zone-boundary point k = (0, 0, 0.5)", "numerical_error_eV": 0.08, "quasiparticle_weight_at_valence_top": 0.8, "quasiparticle_weight_at_conduction_bottom": 0.81, "gap_between_the_same_states_in_r²SCAN_eV": 2.94, "gap_between_the_same_states_with_bare_exchange_eV": 13.5, "band_gap_with_spin_orbit_eV": 5.39, "least_direct_gap_with_spin_orbit_eV": 5.46}, "ground_state": {"method": "r²SCAN", "program": "dft", "energy_above_hull_meV_per_atom": 0, "band_gap_eV": 2.9, "band_gap_with_spin_orbit_eV": 2.68, "magnetic_order": "none"}, "notes_on_the_results": {"notes": ["In r²SCAN the valence-band top lies elsewhere, at the zone-boundary point k = (0.5, 0.5, 0.5). G₀W₀ puts the band there 0.08 eV below its own top.", "On 36 k-points, with the screening and the empty bands cut off at 100 eV, G₀W₀'s gap is an unconverged 5.64 eV. Extrapolating the mesh, from 16 and 36 points, changes that by −0.07 eV. Extrapolating the basis, by runs with harder PAW files and cutoffs of up to 260 eV on a coarser mesh, and by a remainder that is fitted to higher cutoffs in small cells, changes it by +0.07 eV. The numerical error is about ±0.08 eV, mostly from the k-mesh."]}, "run_times": {"this_property": ["G₀W₀@r²SCAN quasiparticle energies with their ground state, 4 runs (18 atoms): from 37 s (4 k-points, 620 bands, 100 eV screening cutoff) to 79 s (4 k-points, 1,243 bands, 165 eV screening cutoff) on 4 vCPUs (Intel Xeon), summing to 4.5 min.", "G₀W₀@r²SCAN quasiparticle energies with their ground state, 2 runs (18 atoms): 43 s (4 k-points, 2,396 bands, 260 eV screening cutoff) and 54 s (36 k-points, 620 bands, 100 eV screening cutoff) on 16 vCPUs.", "r²SCAN single point with band energies (18 atoms, 40 k-points, bands at 17 k-points): 32 s on 4 vCPUs (Intel Xeon).", "r²SCAN+SOC single point with band energies (18 atoms, 40 k-points, with a search for the band edges over many further k-points): 9 s on 16 vCPUs (AMD EPYC).", "Together these used 48 vCPU-minutes."]}}